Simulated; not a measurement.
{"formula": "BaSrAs2", "space_group": "P-62m", "property": "electronic permittivity and Born charges", "method": {"name": "HSE06 perturbation theory, with the ions held, on the structure from r²SCAN+rVV10", "program": "dft", "known_error": "In our tests of HSE06 on 19 crystals without moments, the electronic permittivity was typically 2% from the measured one, and at worst 35% too low."}, "notes": ["The indices and the reflectance, at normal incidence, hold well below the gap and above the vibrations, and the polarisability is by Clausius and Mossotti's relation. A single permittivity is a mean over directions, and the single index and the reflectance follow from the mean electronic permittivity. The principal indices are listed lowest first, and the birefringence is their spread.", "Tensors have x along a and y in the plane of a and b, and a Born tensor is that of the atom at its site's listed position, with a row for each direction of the field. An element's sites are numbered in the structure's order.", "The structure's stability wasn't tested in HSE06."], "caution": "Some of these results are doubtful; see the notes after them.", "structure": {"cell": {"a": 8.446, "c": 6.439}, "sites": [["Ba", "3f", 0.3595, 0, 0], ["Sr", "3g", 0.6901, 0, 0.5], ["As", "2e", 0, 0, 0.1976], ["As", "4h", "1/3", "2/3", 0.3052]], "relaxed_in": "r²SCAN+rVV10", "starting_structure": "a calculated one from the Open Quantum Materials Database"}, "values": {"electronic_permittivity": 6.98, "refractive_index": 2.64, "principal_refractive_indices": [2.46, 2.46, 2.971], "birefringence": 0.511, "reflectance_below_the_gap": 0.203, "electronic_polarisability_Å3_per_formula_unit": 21.1, "electronic_permittivity_tensor": [[6.05, 0, 0], [0, 6.05, 0], [0, 0, 8.83]], "born_charges_e": [{"site": "Ba", "mean": 2.32, "tensor": [[2.14, 0, 0], [0, 2.18, 0], [0, 0, 2.65]]}, {"site": "Sr", "mean": 2.01, "tensor": [[2.09, 0, 0], [0, 2.04, 0], [0, 0, 1.9]]}, {"site": "As1", "mean": -2.13, "tensor": [[-2.1, 0, 0], [0, -2.1, 0], [0, 0, -2.2]]}, {"site": "As2", "mean": -2.18, "tensor": [[-2.12, -0.02, 0], [0.02, -2.12, 0], [0, 0, -2.3]]}]}, "ground_state": {"method": "r²SCAN+rVV10", "program": "dft", "energy_above_hull_meV_per_atom": 3, "magnetic_order": "none"}, "notes_on_the_results": {"notes": ["Where the gap without exact exchange is narrow or closed, as it is here, HSE06's electronic permittivity can be far off.", "The remaining notes are on the crystal's structure and ground state.", "At its size, the gap in r²SCAN+rVV10 is typically 20 to 40% too narrow, by our tests, and can be under half the real one."]}, "run_times": {"this_property": ["HSE06 single point (12 atoms, 36 k-points): 32 s on 16 vCPUs (Intel Xeon).", "HSE06 DFPT permittivity and Born charges with their ground state (12 atoms, 36 k-points, 8×8×8 k-mesh for the field's response in a reduced basis, 2×2×2 k-mesh for the exact exchange in that response): 43 min on 32 vCPUs (Intel Xeon).", "Together these used 23 vCPU-hours."]}}